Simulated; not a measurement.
{"formula": "C6H6AgNO4", "space_group": "P2_1/c", "property": "electric field gradients and quadrupole couplings", "method": {"name": "r²SCAN+rVV10", "program": "dft", "known_error": "In our tests on 74 crystals, 83 quadrupole couplings of various elements lay typically 10% from the measured ones, and within 25% four times in five, though small ones can be far off."}, "notes": ["The gradients are for atoms at rest. Vzz is the tensor's principal value of largest size. A coupling is the size of eQVzz/h, for the isotope's tabulated quadrupole moment Q (Stone, IAEA, INDC(NDS)-0833, 2021). A site's number counts its element's sites in the structure's order.", "Our tests had no ²H, and no ¹⁴N in a molecule. Where water or a CH₃, NH₃ or NH₄ group turns, a measured coupling is an average, and can be far smaller.", "The remaining notes are on the crystal's structure and ground state.", "r²SCAN+rVV10 puts Cu's and Ag's filled d levels too high, so such a compound's gap is typically 0.6 to 1.1 eV too narrow, and can close."], "caution": "Some of these results are doubtful; see the notes after them.", "values": {"sites": {"Ag": {"Vzz_1e21_V_per_m2": 12.6, "asymmetry": 0.84}, "C1": {"Vzz_1e21_V_per_m2": 3.34, "asymmetry": 0.14}, "C2": {"Vzz_1e21_V_per_m2": 3.47, "asymmetry": 0.33}, "C3": {"Vzz_1e21_V_per_m2": -3.19, "asymmetry": 0.17}, "C4": {"Vzz_1e21_V_per_m2": 2.5, "asymmetry": 0.41}, "C5": {"Vzz_1e21_V_per_m2": 3.37, "asymmetry": 0.18}, "C6": {"Vzz_1e21_V_per_m2": -3.08, "asymmetry": 0.09}, "O1": {"Vzz_1e21_V_per_m2": -10.8, "asymmetry": 0.89, "isotope": "17O", "quadrupole_coupling_size_MHz": 6.71, "highest_NQR_line_MHz": 1.81}, "O2": {"Vzz_1e21_V_per_m2": -14.4, "asymmetry": 0.8, "isotope": "17O", "quadrupole_coupling_size_MHz": 8.94, "highest_NQR_line_MHz": 2.44}, "O3": {"Vzz_1e21_V_per_m2": -10.9, "asymmetry": 0.86, "isotope": "17O", "quadrupole_coupling_size_MHz": 6.72, "highest_NQR_line_MHz": 1.82}, "O4": {"Vzz_1e21_V_per_m2": 25.4, "asymmetry": 0.33, "isotope": "17O", "quadrupole_coupling_size_MHz": 15.8, "highest_NQR_line_MHz": 4.63}, "N": {"Vzz_1e21_V_per_m2": 3.88, "asymmetry": 0.03, "Vzz_axis": "towards a neighbouring O", "isotope": "14N", "quadrupole_coupling_size_MHz": 1.92, "highest_NQR_line_MHz": 1.45}, "H1": {"Vzz_1e21_V_per_m2": 2.88, "asymmetry": 0.02, "isotope": "2H", "quadrupole_coupling_size_MHz": 0.199, "highest_NQR_line_MHz": 0.15}, "H2": {"Vzz_1e21_V_per_m2": 3.97, "asymmetry": 0.13, "isotope": "2H", "quadrupole_coupling_size_MHz": 0.274, "highest_NQR_line_MHz": 0.214}, "H3": {"Vzz_1e21_V_per_m2": 2.77, "asymmetry": 0.07, "isotope": "2H", "quadrupole_coupling_size_MHz": 0.191, "highest_NQR_line_MHz": 0.147}, "H4": {"Vzz_1e21_V_per_m2": 3.84, "asymmetry": 0.12, "isotope": "2H", "quadrupole_coupling_size_MHz": 0.265, "highest_NQR_line_MHz": 0.207}, "H5": {"Vzz_1e21_V_per_m2": 2.73, "asymmetry": 0.11, "isotope": "2H", "quadrupole_coupling_size_MHz": 0.189, "highest_NQR_line_MHz": 0.147}, "H6": {"Vzz_1e21_V_per_m2": 2.66, "asymmetry": 0.04, "isotope": "2H", "quadrupole_coupling_size_MHz": 0.184, "highest_NQR_line_MHz": 0.14}}}, "structure": {"cell": {"a": 3.455, "b": 17.269, "c": 11.396, "beta": 93}, "sites": [["Ag", "4e", 0.1899, 0.0294, 0.4075], ["C", "4e", 0.1549, 0.708, 0.4484], ["C", "4e", 0.1487, 0.647, 0.9229], ["C", "4e", 0.2266, 0.635, 0.4065], ["C", "4e", 0.2344, 0.7269, 0.8817], ["C", "4e", 0.3951, 0.7379, 0.7733], ["C", "4e", 0.4621, 0.6884, 0.2336], ["O", "4e", 0.0139, 0.141, 0.481], ["O", "4e", 0.1691, 0.0824, 0.867], ["O", "4e", 0.2468, 0.5923, 0.8576], ["O", "4e", 0.4386, 0.5561, 0.2602], ["N", "4e", 0.3749, 0.6259, 0.2994], ["H", "4e", 0.0299, 0.7131, 0.5331], ["H", "4e", 0.021, 0.5887, 0.698], ["H", "4e", 0.1671, 0.5826, 0.4542], ["H", "4e", 0.3071, 0.0363, 0.8432], ["H", "4e", 0.4128, 0.1754, 0.3491], ["H", "4e", 0.4741, 0.6888, 0.7201]], "relaxed_in": "r²SCAN+rVV10", "starting_structure": "a measured one from the Crystallography Open Database"}, "ground_state": {"method": "r²SCAN+rVV10", "program": "dft", "energy_above_hull_meV_per_atom": 301, "magnetic_order": "none"}, "notes_on_the_results": {"notes": ["Among the atoms of N, Vzz lies along 2 different directions.", "By Löwdin's projections, N's p orbital along the axis of Vzz holds 1.03 electrons, and the two across it 1.26 each on average. These counts move charge from anions to cations, so they compare only between sites with like neighbours, and to about 0.03 electron. In our tests such counts followed large changes of a gradient, but not always those of about 10%.", "Where the asymmetry is near 1, Vzz's sign and axis say little.", "The remaining notes are on the crystal's structure and ground state.", "Its volume ends 6% smaller than in the measured structure from which it began.", "The crystal's strongest bonds, judged by their lengths, formed layers before its relaxation, and now form a three-dimensional network."]}, "run_times": {"this_property": ["r²SCAN+rVV10 single point with electric field gradients (72 atoms, 72 k-points): 41 s on 16 vCPUs (AMD EPYC).", "r²SCAN+rVV10 single point (72 atoms, 72 k-points): 56 s on 16 vCPUs (AMD EPYC).", "Together these used 26 vCPU-minutes."]}}